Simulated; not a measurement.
{"film": "amorphous In–Mg oxide (In:Mg = 5:1)", "defect": "an oxygen vacancy", "series": "Oxygen vacancies in amorphous In–Mg oxide (In:Mg = 5:1), from site to site", "method": "Plane-wave PAW DFT in our DFT code, at the one k-point (¼, ¼, ¼) and at the film's own fixed lattice. r²SCAN found the structures, with the middle of a smooth cutoff at 330 eV in the searches and then at 540 eV. HSE06, DD-PBE0 and HISS are single points at those structures, at 510 eV. DD-PBE0 has 1/ε∞ = 0.254 of exact exchange, by the film's calculated ε∞, and HISS is a double range-separated hybrid. An even number of electrons was relaxed without spin, and then tested for a lower magnetic state in r²SCAN, but in the hybrids only at saddles with a narrow gap. \"HSE06, relaxed\" is no single point, but has each structure converged again in HSE06. At each charge DFT relaxed starting structures about the site, and for a full shell that stayed there a learned potential proposed more. The lowest form at the site was taken, which needn't be the lowest in the cell. Where hops were searched, it then settled, step by step, into any lower minimum that it reaches with its electrons kept, either over less than 0.2 eV or, if that minimum is no hop away, by a way no higher than its lowest hop. Values are for the settled form unless they say otherwise. A vacancy lies at that O site of the perfect film which is left over when all O are matched to those by the least movement, so it can move while trapped electrons stay on some of the same metals. An ionised one often settles at another site, and its main level then includes that move. Annealing, which wasn't done, would let an ionised one find lower sites and the glass close up further about it, and so raise its levels. Where no other start held two electrons, some moved metals or an O by 1 to 3 Å to make room for them, and how fast such a form arises is unknown. A formation energy has the Fermi level at the conduction edge, counts O from ½O₂ and H from ½H₂ at rest, and has Kumagai and Oba's correction for a charge's images. A level (q/q′) is the Fermi level at which those charges tie. Levels are counted from the same method's conduction edge in the perfect cell, with its atoms at rest, so a negative one is in the gap and a positive one in the band. That edge is at Γ, from a 2×2×2 mesh. Electrons that spread over more than a quarter of the atoms are the band's, and give no value. Atoms' shares and charges, lengths and harmonic wavenumbers are r²SCAN's. A free energy adds the ideal gas and three modes for each atom that comes or goes, and no other change in the film's vibrations or edges. To see whether the glass itself had relaxed, each full shell's form was undone, with any missing O put back in the best of up to 25 holes. A form one hop away wasn't, and may include such a gain. It's the end of one of the lowest few hops, and others may end lower. A metal counts as bonded to O and to H within 2.65 and 2.45 Å for In and 2.65 and 2.45 Å for Mg. A bond to O is broken or made if it passes that by 0.15 Å on both sides. Coordinates are in Å from the O, the vacant site, the H or the middle of two H.", "film's_making": "The film is modelled by 6 cubic and periodic cells of 145 atoms, with no surface and no hydrogen of their own. They're fully oxidised (In at +3, Mg at +2), so no cation dopes them, and they have no carriers. A learned potential cooled each from a melt, at 30 K/ps from 1,900 to 700 K, at no pressure. Its cations began mixed at random, and cells so small can't show whether they would separate. 2 more of this film's cells were dropped for beginning to crystallise. r²SCAN relaxed the cells to zero pressure, though a cube keeps a shear stress, mostly of 1 to 2 GPa, and aged them: it put a vacancy (neutral, and +2) or a proton at each O, or a hydride beside each metal atom, relaxed, undid that and relaxed again, and kept forms that were over 0.04 eV lower with no O–O or metal–metal bond. A wider search can still find lower ones. A sputtered or ALD film isn't made so, and its structure may differ.", "known_errors": "A random sample of defects was repeated, across some tens of amorphous oxides of In or Sn with various other cations. At the same structures, 34 r²SCAN levels differed in VASP by 0.03 eV, and 70 formation energies by 0.05 (root mean squares; 2 and 4% of the gap). From each method's conduction edge, 136 levels lay on average 0.53 eV higher in r²SCAN than in the RPA with G₀W₀'s edge, and 0.38 higher in HSE06 (20 and 14% of G₀W₀'s gap). DD-PBE0's and HISS's differed from the RPA's by 2 and 4% of it (root mean squares), though their gaps are 19 and 23% wider. None of those was a one-electron level, or that of a hydroxyl's own search. The following tests are of the same methods in amorphous In–Ga–Zn oxides, and not in this film. At 34 sites r²SCAN's search was repeated with twice the effort and another seed. Of their 60 forms, 49 kept their energy within 0.05 eV. Seven came out lower, by up to 0.4 eV (about 30% of r²SCAN's gap), and four higher, by up to 0.75. Forms in five compositions were relaxed again in cells eight times as large, in r²SCAN at the lower cutoff and with no new search. Some bare vacancies then gave their electrons to the band, and fell by 0.4 to 1.5 eV (30% of r²SCAN's gap or more), so the small cell can hold forms that a film wouldn't. They were all three neutral ones whose filled level lay within 0.3 eV of the conduction edge, three of 13 from there to 0.7, and seven of nine at +1 within 0.6, but none of 13 deeper forms. With electrons kept at the defect, 39 levels moved by 0.05 eV (root mean square; 4% of that gap), and 81 formation energies by 0.06, but 20 others, in which more than five atoms move over 0.5 Å, by 0.18 (15%). Where the ionised vacancy barely stays at its site, how far it settles depends on the search. ", "lab_check": "Nothing that this method gives for defects in this film has been checked against measurements. Against six measured amorphous oxides with Sn or Mg, HSE06's gaps were on average 31% too narrow, and HISS's and DD-PBE0's 12 and 15% off (root mean squares). What follows is of the same method in oxides of In, Ga and Zn alone. We found no measured thermodynamic level or formation energy of this defect in an amorphous film, so those and their trends with composition are unchecked. In crystalline ZnO, each method makes the vacancy deep, with no stable +1 charge, as is observed. Its filled level's depth there was 32% (1.0 eV) less than its absorption peak's energy in HSE06, which misses our bar of 0.8 eV, and 9 to 11% less in DD-PBE0 and HISS. With no bar set, 53 neutral vacancies' filled levels in amorphous InGaZnO₄ were compared with the mean optical depths of states in two sorts of transistor, which were put down to vacancies only by comparison with DFT. On average HSE06's were 17 and 31% too shallow, DD-PBE0's 36 and 13% too deep, and HISS's within 15%. HSE06's gap of amorphous InGaZnO₄ is 21% under measured ones, and DD-PBE0's and HISS's are 8 to 9% over.", "cell": {"atoms": "In50 Mg10 O85", "side_Å": 12.41, "film's_density_g/cm³": 6.47}, "site": "cell 1, site 112 (In3Mg), an O that was chosen at random, apart from its cell's others", "that_O_in_the_perfect_film": {"its_metals_(and_how_many_O_each_has)": "Mg at 2.13 Å (4 O), In at 2.18 Å (6 O), In at 2.19 Å (6 O), In at 2.26 Å (5 O)", "Bader_charge_e": -1.37, "electron's_potential_energy_over_the_mean_at_O_eV": -0.08, "atoms_within_3.5_Å_xyz": "O 0.00 0.00 0.00; Mg -1.00 -1.13 -1.50; In -0.49 0.47 2.07; In 0.43 2.08 -0.54; In 2.06 -0.78 0.49; O 1.65 0.33 2.25; O -1.50 2.02 -1.52; O 1.43 -2.68 -0.23; O 2.86 -0.17 -1.31; O 0.17 2.74 1.60; O -2.45 1.64 1.28; O -0.28 -0.36 -3.21; O 2.49 2.29 0.08; O -2.91 -0.59 -1.65; O 1.28 1.90 -2.57"}, "cell's_gap_eV": {"r²SCAN": 1.15, "HSE06": 2.13, "DD-PBE0": 2.86, "HISS": 3.06, "HSE06, relaxed": 2.2}, "calculated_static_permittivity_in_the_correction": 14.6, "charges": [{"charge": "+2", "starting_structures": "29, of which 11 went to another place or bonding", "film's_change": {"furthest_move": "In by 1.36 Å", "move_over_0.5_Å": "2 In, 2 Mg and 3 O", "bonds_broken": "4 In–O and 1 Mg–O", "bonds_made": "3 In–O and 4 Mg–O"}, "atoms_within_3.5_Å_xyz": "Mg -0.90 -1.62 -1.58; In 0.57 2.40 -0.50; O 0.61 -2.60 -0.43; O -1.32 1.95 -1.42; O 1.70 0.50 2.16; In 0.01 -0.42 2.89; In 3.07 0.14 0.61; O 2.81 -0.83 -1.15; O -0.28 -0.39 -3.12; O -2.75 -0.75 -1.67; O 1.53 1.80 -2.32; O -2.51 1.80 1.20; In -3.15 0.98 -0.54; O -1.97 -0.81 2.62; O 0.34 3.12 1.46", "formation_energy_eV": {"r²SCAN": 2.86, "HSE06": 2.9, "DD-PBE0": 3.56, "HISS": 3.94, "HSE06, relaxed": 2.96}, "of_which_the_images'_correction_in_r²SCAN_eV": 0.35, "a_lower_form_one_hop_away": {"hop": "the vacancy moves", "barrier_in_r²SCAN_eV": 0.95, "formation_energy_eV": {"r²SCAN": 1.61, "HSE06": 1.59, "DD-PBE0": 2.25, "HISS": 2.5, "HSE06, relaxed": 1.66}}}, {"charge": "+1", "starting_structures": "4, of which 3 gave electrons to the conduction band", "trapped_electrons": {"of_the_highest_filled_level": "In with 5 O has 14% (and gains 0.28 e), In with 5 O has 10% (and gains 0.21 e), In with 4 O has 4% (and gains 0.11 e)", "closest_of_those_metals": "In–In at 3.33 Å, against 3.21 in the perfect film"}, "film's_change": {"furthest_move": "Mg by 0.42 Å", "bonds_broken": "1 Mg–O"}, "trapped_electrons'_Kohn–Sham_level_eV": {"r²SCAN": -0.08, "HSE06": -0.37, "DD-PBE0": -1.01, "HISS": -0.7, "HSE06, relaxed": -0.45}, "formation_energy_eV": {"r²SCAN": 4.09, "HSE06": 4.0, "DD-PBE0": 4.35, "HISS": 4.75, "HSE06, relaxed": 4.02}, "of_which_the_images'_correction_in_r²SCAN_eV": 0.12}, {"charge": "0", "starting_structures": "34, of which 9 gave electrons to the conduction band", "trapped_electrons": {"of_the_highest_filled_level": "In with 3 O has 20% (and gains 0.62 e), In with 4 O has 15% (and gains 0.46 e)", "closest_of_those_metals": "In–In at 3.07 Å, against 3.21 in the perfect film"}, "film's_change": {"furthest_move": "In by 1.35 Å", "move_over_0.5_Å": "1 In, 3 O and 2 Mg", "bonds_broken": "3 In–O", "bonds_made": "2 In–O and 3 Mg–O"}, "atoms_within_3.5_Å_xyz": "In -0.23 0.22 2.06; In 0.31 2.05 -0.34; Mg -0.92 -1.67 -1.42; O -1.48 1.96 -1.58; O 0.76 -2.78 -0.54; O 1.88 0.55 2.30; O -0.24 -0.52 -3.07; O 1.47 1.68 -2.20; In 3.07 0.14 0.62; O 2.87 -0.88 -1.11; O -2.47 1.75 1.18; O -2.77 -0.71 -1.68; O -1.95 -0.77 2.73; In -3.23 1.05 -0.58", "trapped_electrons'_Kohn–Sham_level_eV": {"r²SCAN": -0.25, "HSE06": -0.67, "DD-PBE0": -1.33, "HISS": -1.05, "HSE06, relaxed": -0.83}, "formation_energy_eV": {"r²SCAN": 3.86, "HSE06": 3.62, "DD-PBE0": 3.65, "HISS": 4.12, "HSE06, relaxed": 3.59}}], "level_(+2/0)_from_the_conduction_edge_eV": {"r²SCAN": 0.5, "HSE06": 0.36, "DD-PBE0": 0.05, "HISS": 0.09, "HSE06, relaxed": 0.32}, "that_level_with_the_lower_forms_one_hop_away_eV": {"r²SCAN": 1.12, "HSE06": 1.01, "DD-PBE0": 0.7, "HISS": 0.81, "HSE06, relaxed": 0.97}, "stable_charge_at_the_conduction_edge,_before_any_hop": {"r²SCAN": "+2", "HSE06": "+2", "DD-PBE0": "+2", "HISS": "+2", "HSE06, relaxed": "+2"}, "those_methods_agree_on_it": true, "levels_with_every_charge_at_the_chosen_site_eV": {"(+2/+1)": {"r²SCAN": 1.22, "HSE06": 1.1, "DD-PBE0": 0.79, "HISS": 0.81, "HSE06, relaxed": 1.06}, "(+1/0)": {"r²SCAN": -0.22, "HSE06": -0.38, "DD-PBE0": -0.7, "HISS": -0.63, "HSE06, relaxed": -0.43}}, "correlation_energy_U_there,_the_second_electron's_level_less_the_first's_eV": {"r²SCAN": -1.45, "HSE06": -1.47, "DD-PBE0": -1.49, "HISS": -1.45, "HSE06, relaxed": -1.49}, "notes": ["At charge +2, the film doesn't go back once the defect is undone, but in r²SCAN stays 0.16 eV over where it began.", "At charge +1, in r²SCAN, HSE06 and relaxed HSE06, the highest filled level lies over the conduction edge or within 0.6 eV of it, so in a larger cell the band may take its electrons.", "At charge 0, in r²SCAN, the highest filled level lies over the conduction edge or within 0.3 eV of it, so in a larger cell the band may take its electrons.", "At charge 0, r²SCAN's search found a way under 0.2 eV high on which it gives electrons to the conduction band.", "At charge 0, the film doesn't go back once the defect is undone, but in r²SCAN stays 0.16 eV over where it began."], "note_on_the_runs": "A run of rough relaxations has up to four, with the time of all and the steps of the longest.", "run_times": ["rough r²SCAN relaxations of a search, in our DFT code, 43 runs (144 to 145 atoms): 79 to 2,002 s each on 4 vCPUs (AMD EPYC, Intel Xeon).", "relaxations with a learned potential, and not DFT, 2 runs (144 atoms): 6 s each on one shared H100.", "r²SCAN relaxation and single point, in our DFT code, 6 runs (144 to 145 atoms): 143 to 674 s each on 8 vCPUs (AMD EPYC, Intel Xeon).", "single points in HSE06, DD-PBE0, HISS, with the search for lower states, in our DFT code, 4 runs (144 to 145 atoms): 38 to 126 s each on one H100.", "HSE06 relaxation and single point, in our DFT code, 4 runs (144 to 145 atoms): 20 to 48 s each on one H100.", "the molecule O₂ in each method, in our DFT code (2 atoms): 59 s on one H200.", "r²SCAN force constants by finite differences, in our DFT code (145 atoms): 448 s on 8 vCPUs (Intel Xeon).", "single points in r²SCAN, HSE06, DD-PBE0, HISS, with the search for lower states, in our DFT code (145 atoms): 3,519 s on 32 vCPUs (Intel Xeon).", "single points in HSE06, with the search for lower states, in our DFT code (145 atoms): 489 s on 32 vCPUs (AMD EPYC)."]}